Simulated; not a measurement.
{"formula": "BaPdAsO6", "space_group": "P312", "property": "magnetic ground state among collinear orders", "method": {"name": "r²SCAN", "program": "dft", "known_error": "On oxides and halides that come out as metals without a U in our tests, it told rightly whether a magnet has a net moment or is an antiferromagnet in 25 of 44, and gave moments to 32 of 38 that have no magnetic order. Its competing phases and elements may have used any of our builds. Put on one zero, their energies agreed within 0.13 meV per atom in nine of ten, but about one magnetic run in fifty ended in another state."}, "notes": ["The moments are spins alone, and a site's is that within a sphere whose radius is about 0.4 of its atom's shortest bond.", "Without a U, r²SCAN can turn an insulating oxide or halide with moments into a metal.", "r²SCAN can give a metal moments that are too large, or that the real one lacks, and can choose the wrong order."], "caution": "Some of these results are doubtful; see the notes after them.", "structure": {"cell": {"a": 5.057, "c": 5.841}, "sites": [["Ba", "1a", 0, 0, 0], ["Pd", "1d", "1/3", "2/3", 0.5], ["As", "1f", "2/3", "1/3", 0.5], ["O", "6l", 0.3905, 0.0204, 0.6817]], "relaxed_in": "r²SCAN", "starting_structure": "a calculated one from the Alexandria database"}, "values": {"magnetic_order": "ferromagnetic", "kind_of_order_is_decided_in_this_method": false, "net_moment_μB_per_formula_unit": 1.0, "magnetisation_T": 0.09, "site_moments_μB": {"Pd": 0.23, "O": 0.11}, "spin_polarisation_at_fermi_level_percent": -94, "whole_band_gap_of_the_insulating_spin_eV": 2.13, "list_of_orders": [{"order": "parallel spins", "energy_meV_per_magnetic_atom": 0}, {"order": "spins opposed in none of the Pd–Pd pairs at 5.06 Å and all at 5.84 Å", "energy_meV_per_magnetic_atom": 2.6}, {"order": "spins opposed in 1/3 of the Pd–Pd pairs at 5.06 Å and all at 5.84 Å", "energy_meV_per_magnetic_atom": 22}, {"order": "spins opposed in 2/3 of the Pd–Pd pairs at 5.06 Å and all at 5.84 Å", "energy_meV_per_magnetic_atom": 33}]}, "ground_state": {"method": "r²SCAN", "program": "dft", "energy_above_hull_meV_per_atom": 111}, "notes_on_the_results": {"notes": ["By their coarse meshes of k-points, the list's energies can be several meV off.", "The polarisation is averaged over about 0.1 eV, and is negative since it favours the minority spin.", "The magnetic order is undecided, since the lowest states are too close to rank with confidence. One of them has opposed spins and no net moment, and the values are for another.", "This is the lowest state found from eight collinear starts. The list's distances and energies, per Pd, are from rougher runs with fewer k-points, on the structure relaxed from parallel spins. With the full k-points, and relaxed only where that promised a gain, the best other state lies 2.9 meV per Pd higher. The list leaves out further states, from +35 up.", "The Pd ions lie on a symmetry axis and, by a rough count from the net moment, may have their d level partly filled. Uniform strains that split it led to no clearly lower state, but no run started from a Jahn–Teller distortion that alternates from ion to ion. So r²SCAN could have missed a gap that needs such a distortion, or an order of the orbitals or charges.", "It is a half-metal, with its gap in the majority spin. The polarisation's average reaches an edge of that gap, so the polarisation isn't a half-metal's 100% in the other spin, and the crystal may only be near one."]}}